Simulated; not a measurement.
{"formula": "Na2U2NpS6", "space_group": "C2/m", "property": "a calculation that gave no result", "of": {"calculation": "relaxation and ground state"}, "method": {"name": "r²SCAN+rVV10", "program": "dft"}, "structure": {"left_out_as_possibly_compressed": true, "relaxed_in": null, "starting_structure": "a calculated one from the Alexandria database"}, "notes_on_the_results": {"notes": ["The electrons settled in another state when the bands were calculated."]}, "run_times": {"relaxation_and_ground_state": ["The learned potential PET-OMat, first guess at the structure, which DFT may not use (11 atoms): 6 s on 4 vCPUs (AMD EPYC).", "r²SCAN+rVV10 single point (11 atoms, 36 k-points, spin-polarised): 5.0 min on 4 vCPUs (Intel Xeon).", "r²SCAN+rVV10 single point, 26 runs (spin-polarised): from 23 s (11 atoms, 120 k-points, light settings) to 35 min (22 atoms, 75 k-points) on 16 vCPUs, summing to 3.1 h.", "r²SCAN+rVV10 single point, 2 runs (22 atoms, spin-polarised): 11 min (90 k-points) and 15 min (168 k-points) on 32 vCPUs (Intel Xeon).", "r²SCAN+rVV10 relaxation, with its SCF unconverged, 4 runs (spin-polarised): from 73 s (11 atoms, 160 k-points) to 1.9 min (22 atoms, 36 k-points) on 16 vCPUs (AMD EPYC), summing to 6.1 min.", "r²SCAN+rVV10 relaxation, 3 runs (spin-polarised): from 2.2 min (11 atoms, 135 k-points, 6 steps) to 24 min (11 atoms, 160 k-points, 7 steps) on 16 vCPUs, summing to 37 min.", "r²SCAN+rVV10 relaxation, 4 runs (spin-polarised): from 17 min (22 atoms, 36 k-points, 5 steps) to 50 min (22 atoms, 84 k-points, 5 steps) on 32 vCPUs (Intel Xeon), summing to 1.9 h.", "r²SCAN+rVV10 single point with band energies, 4 runs (11 atoms, 288 k-points, bands at 222 k-points, spin-polarised): 1.8 to 8.5 min each on 16 vCPUs, summing to 19 min.", "r²SCAN+rVV10 single point with band energies (11 atoms, 288 k-points, bands at 222 k-points, spin-polarised): 9.5 min on 32 vCPUs (Intel Xeon).", "Together these used 146 vCPU-hours."]}}